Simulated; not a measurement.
{"formula": "C8H5F6NO4S2", "space_group": "Fdd2", "property": "refractive index and optical absorption", "method": {"name": "r²SCAN+rVV10 by independent particles, moved to HSE06's gap, without excitons, local fields, phonons or spin–orbit coupling", "program": "dft", "known_error": "In our tests on three crystals of molecules or rare-gas atoms the refractive index was 6 to 9% too high, partly because their relaxed cells are denser than the measured ones."}, "notes": ["Local fields, which are strong in a molecule or a molecular ion, would lower the index most along its bonds, and can halve the birefringence, though they hardly changed a carbonate's.", "The onsets rest on HSE06's gap, which is too narrow in such crystals, and leave out excitons, which lower a real edge and so take back much of that error, or reverse it. In our two tests, that gap lay 0.3 and 0.4 eV above the measured edge of absorption.", "Coordinates of k are in the reciprocal axes of the conventional cell.", "The remaining notes are on the crystal's structure and ground state.", "In a crystal of molecules, the gap in r²SCAN+rVV10 was typically 35 to 45% narrower than by G₀W₀ in our tests."], "values": {"refractive_index_at_long_wavelengths": 1.64, "electronic_permittivity": 2.67, "refractive_index_at_589_nm": 1.66, "refractive_index_at_589_nm_by_polarisation": {"along a": 1.65, "along b": 1.57, "along c": 1.76}, "birefringence_at_long_wavelengths": 0.165, "birefringence_at_589_nm": 0.183, "abbe_number": 34, "onset_of_direct_absorption_at_1_per_μm_eV": 5.37, "onset_above_band_gap_eV": 0.0, "onset_of_direct_absorption_at_10_per_μm_eV": 5.37, "direct_absorption_at_589_nm_per_μm": 0, "efficiency_of_an_ideal_solar_cell_0.5_μm_thick_by_direct_absorption_percent": 0.0}, "structure": {"cell": {"a": 5.444, "b": 24.307, "c": 18.164}, "sites": [["C", "8a", 0, 0, 0], ["C", "8a", 0, 0, 0.1517], ["C", "16b", 0.0542, 0.1055, 0.2888], ["C", "16b", 0.0572, 0.2752, 0.3646], ["C", "16b", 0.0589, 0.2751, 0.2881], ["H", "8a", 0, 0, 0.9405], ["H", "16b", 0.0894, 0.2055, 0.758], ["H", "16b", 0.091, 0.2059, 0.8951], ["O", "16b", 0.0247, 0.2215, 0.5987], ["O", "16b", 0.0975, 0.3173, 0.9764], ["N", "8a", 0, 0, 0.2318], ["S", "16b", 0.0831, 0.2023, 0.5269], ["F", "16b", 0.0087, 0.3403, 0.5805], ["F", "16b", 0.0679, 0.3539, 0.8216], ["F", "16b", 0.1341, 0.1221, 0.2236]], "relaxed_in": "r²SCAN+rVV10", "starting_structure": "a measured one from the Crystallography Open Database"}, "ground_state": {"method": "r²SCAN+rVV10", "program": "dft", "energy_above_hull_meV_per_atom": 326, "magnetic_order": "none"}, "notes_on_the_results": {"notes": ["Every transition is moved up by 0.76 eV, which makes the least direct gap 5.37 eV, as in HSE06. That is also its band gap, to within 0.02 eV.", "The transition across r²SCAN+rVV10's least direct gap, at a point near k = (0.5, 0, 0), is allowed: its Kane energy 2|p|²/m is 1.51 eV, as a mean over polarisations (3.8 along a, 0.66 along b and 0.04 along c). Several states lie at each end, and the Kane energy is summed over those at one end.", "Some polarisation reaches 1 per μm at 5.37 eV, and at 5.57 eV all of them do, a spread of 0.20 eV. By axis, it is first reached at 5.37 eV along a, 5.37 eV along b and 5.57 eV along c.", "Up to 12 eV, the mean ε₂, smoothed by 0.1 eV, has 5 peaks, of which the lowest in energy and the most prominent are 4.2 at 5.8 eV, 1.4 at 6.5 eV, 2.7 at 9.5 eV and 2.1 at 10.8 eV.", "The remaining notes are on the crystal's structure and ground state.", "Its volume ends 6% smaller than in the measured structure from which it began. The calculation leaves out thermal and zero-point expansion."]}, "run_times": {"this_property": ["HSE06 single point with band energies (52 atoms, 10 k-points, bands at 5 k-points): 1.7 min on 16 vCPUs (Intel Xeon).", "r²SCAN+rVV10 single point with independent-particle optics (52 atoms, 45 k-points, 257 bands, k·p interpolation between the k-points): 75 s on 16 vCPUs (Intel Xeon).", "r²SCAN+rVV10 single point with independent-particle optics (52 atoms, 45 k-points, 1 k-point for the optics, 90 empty bands): 71 s on 16 vCPUs (Intel Xeon).", "Together these used 66 vCPU-minutes."]}}